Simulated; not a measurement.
{"formula": "InGaP2", "space_group": "R3m", "property": "large polarons", "method": {"name": "r²SCAN, by Fröhlich's model and Feynman's solution of it, from the band masses, the Born charges and the vibrations at Γ", "program": "dft", "known_error": "In our tests on six simple semiconductors and halides, the electrons' coupling lay within 20% of the value that follows from measurements in five (listed by Devreese, arXiv:cond-mat/0004497) and was half of it in CuCl (whose measured phonon we took from memory), and holes, edges of d or f bands and compounds of Pb, Bi or Po weren't tested."}, "notes": ["Spin–orbit coupling is left out. Where an edge is made of the levels of In, other than s levels, it can change that carrier's mass severalfold, and the other values change with the mass.", "Masses are in electron masses, at the polar phonons' energy from each band edge, and α is the Fröhlich coupling. The model leaves out short-range forces, which can trap a carrier whatever its α."], "caution": "Some of these results are doubtful; see the notes after them.", "values": {"electron_frohlich_coupling": 0.13, "electron_polaron_binding_meV": 5.8, "electron_polaron_mass_m_e": 0.11, "hole_frohlich_coupling": 0.248, "hole_polaron_binding_meV": 11, "hole_polaron_mass_m_e": 0.4, "mean_longitudinal_polar_phonon_meV": 44}, "structure": {"cell": {"a": 4.014, "c": 19.761}, "sites": [["In", "3a", 0, 0, 0], ["Ga", "3a", 0, 0, 0.4997], ["P", "3a", 0, 0, 0.1293], ["P", "3a", 0, 0, 0.6187]], "relaxed_in": "r²SCAN", "starting_structure": "a calculated one from the Materials Project"}, "ground_state": {"method": "r²SCAN", "program": "dft", "energy_above_hull_meV_per_atom": 42, "magnetic_order": "none"}, "notes_on_the_results": {"notes": ["ε∞ is 9.71 and ε₀ is 12.3, and 1/ε∞ − 1/ε₀, as a mean over directions, is 0.0219. The longitudinal polar modes that screen most lie at about 45 meV.", "Electrons, at Γ: the conductivity mass is 0.11, and α uses ⟨√m⟩² = 0.11. Summed over the polar modes, α is 0.13, and with a mean phonon of 44 meV the length √(ħ/2mω) is 27.5 Å. The polaron is bound by 5.8 meV, and its mass is 0.11.", "Holes, at Γ: the conductivity mass is 0.38, and α uses ⟨√m⟩² = 0.42, over 2 bands. Summed over the polar modes, α is 0.25, and with a mean phonon of 44 meV the length √(ħ/2mω) is 14.4 Å. The polaron is bound by 11.0 meV, and its mass is 0.40. With the band's anisotropy, the coupling is taken to add to the polaron's mass as α = 0.28 would in a round band. By direction and band, the masses run from about 0.085 to 2.3 or more, so one mass stands for them only roughly.", "With so narrow a calculated gap, ε∞ and a light band's mass can be far off, and the polarons' values with them.", "The remaining notes are on the crystal's structure and ground state.", "Another structure of this formula, one from Alexandria in space group I-42d, lies 30 meV per atom below the crystal.", "At its size, the gap in r²SCAN is typically 20 to 40% too narrow, by our tests, and can be under half the real one."]}, "run_times": {"this_property": ["r²SCAN DFPT Γ-point phonons, permittivity and Born charges with their ground state (4 atoms, 256 k-points, 864-point k-mesh for the density and further k-points of its own for the field's response): 25 s on 16 vCPUs (AMD EPYC).", "r²SCAN single point with band energies (4 atoms, 108 k-points, bands at 56 k-points): 5 s on 4 vCPUs (AMD EPYC).", "Together these used 7.0 vCPU-minutes."]}}